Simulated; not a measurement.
{"formula": "Mg4Au5Bi", "space_group": "P4/mmm", "property": "Bader charges", "method": {"name": "r²SCAN, with Bader's analysis of the density", "program": "our DFT code", "known_error": "In our tests on over 100 crystals, our DFT code's and VASP's mean charges of an element differed by 0.01 e in the median, and by about 0.3 e at most, in perchlorates, where our DFT code's match a calculation with all the electrons."}, "notes": ["Sites are numbered by element in the order of the structure's list, and are given only where an element's atoms differ by 0.05 e or more.", "A Bader charge is not an oxidation state: in a salt it's usually smaller, and in an alloy it also counts how the atoms share the space.", "Our own script averages the atoms' charges, and gives any maximum of the density on a bond between two like atoms of a non-metal or metalloid to those atoms.", "Electrons between the atoms, as in an electride, count as an atom's unless the density has a maximum there.", "The values leave out spin–orbit coupling."], "values": {"mean_charges_e": {"Mg": 1.63, "Au": -1.37, "Bi": 0.34}, "charges_of_unlike_sites_e": {"Au1": -1.6, "Au2": -1.57, "Au3": -1.06}, "mean_basin_volumes_Å3": {"Mg": 5.7, "Au": 28.2, "Bi": 25.1}}, "structure": {"cell": {"a": 3.3, "c": 17.329}, "sites": [["Mg", "2g", 0, 0, 0.0941], ["Mg", "2g", 0, 0, 0.282], ["Au", "1c", 0.5, 0.5, 0], ["Au", "2h", 0.5, 0.5, 0.1882], ["Au", "2h", 0.5, 0.5, 0.3686], ["Bi", "1b", 0, 0, 0.5]], "relaxed_in": "r²SCAN", "starting_structure": "a calculated one from the Alexandria database"}, "ground_state": {"method": "r²SCAN", "program": "our DFT code", "energy_above_hull_meV_per_atom": 49, "magnetic_order": "none"}, "run_times": {"this_property": ["Our DFT code, r²SCAN single point with Bader charges (10 atoms, 484 k-points): 25 s on 4 vCPUs (AMD EPYC)."]}}